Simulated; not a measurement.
{"formula": "Na3BiSc2Se6", "space_group": "C2/m", "property": "spin–orbit splittings at the band edges", "method": {"name": "r²SCAN with spin–orbit coupling", "program": "dft", "known_error": "In our tests on 11 semiconductors with no atom heavier than tellurium, r²SCAN's split-off energies were typically 5% under the measured ones (in Carrier and Wei, arXiv:cond-mat/0403409), while its gaps are usually too narrow, and its spin splittings have had only one test against measurement (Sakano et al., arXiv:1205.3005)."}, "notes": ["The bands, and so the gap, were made self-consistent with spin–orbit coupling, with no atom moved.", "The crystal has an inversion, which with time reversal keeps every level twofold, so no band's spins are split.", "Coordinates of k are in the reciprocal axes of the conventional cell."], "caution": "The crystal's structure or ground state is in some doubt; see the notes after the results.", "values": {"r²SCAN_gap_without_the_coupling_eV": 2.26, "r²SCAN_gap_with_the_coupling_eV": 2.16, "valence_top_at": "near k = (0.17, 0, −0.08)", "conduction_bottom_at": "near k = (0.21, 0, 0.33)", "valence_spin_splitting_meV": 0, "valence_spin_splitting_coefficient_α_eV_Å": 0, "conduction_spin_splitting_meV": 0, "conduction_spin_splitting_coefficient_α_eV_Å": 0}, "structure": {"cell": {"a": 6.986, "b": 12.108, "c": 7.294, "beta": 108.76}, "sites": [["Na", "2a", 0, 0, 0], ["Na", "4g", 0, 0.3394, 0], ["Bi", "2d", 0, 0.5, 0.5], ["Sc", "4h", 0, 0.1677, 0.5], ["Se", "4i", 0.223, 0, 0.7242], ["Se", "8j", 0.2487, 0.1759, 0.2753]], "relaxed_in": "r²SCAN", "starting_structure": "a calculated one from the Alexandria database"}, "ground_state": {"method": "r²SCAN", "program": "dft", "energy_above_hull_meV_per_atom": 10, "magnetic_order": "none"}, "notes_on_the_results": {"notes": ["Without the coupling, neither edge is a threefold level that lies clear of the other bands, so no split-off energy is given.", "The remaining notes are on the crystal's structure and ground state.", "Spin–orbit coupling narrows the gap in r²SCAN little, if at all. In our tests on such compounds of Pb, Bi or Po, that gap was typically 20 to 30% narrower than HSE06's, which may itself be too wide."]}, "run_times": {"this_property": ["r²SCAN+SOC single point with band energies (12 atoms, 36 k-points, with a search for the band edges over many further k-points): 9 s on 16 vCPUs (AMD EPYC)."]}}